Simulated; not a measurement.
{"formula": "CuSbS2", "space_group": "Pnma", "property": "the optical frequencies, with the atoms that move in each", "method": {"name": "lattice dynamics at Γ, starting from the crystal as relaxed in r²SCAN", "program": "our DFT code", "run_in": "r²SCAN", "as_run": ["Our DFT code calculated the vibrations at Γ by perturbation theory in r²SCAN, for the relaxed crystal."], "in_general": "The harmonic frequencies at the zone centre of the primitive cell are calculated in the ground state's own method and magnetic order, for a metal or an insulator. They leave out the longitudinal shift, anharmonicity and the rest of the zone, so they can't show that a crystal is stable. Against 15 or more crystals' measurements, r²SCAN's and HSE06's highest frequency was typically 2 or 3% off, more if soft. Our DFT code gives the force constants, or VASP the forces on displaced atoms, from which our own scripts take them. The scripts impose the crystal's symmetry and the acoustic sum rule, and find the modes."}, "notes": ["Our DFT code calculated the vibrations at Γ by perturbation theory in r²SCAN, for the relaxed crystal."], "structure": {"cell": {"a": 6.083, "b": 3.791, "c": 14.562}, "sites": [["Cu", "4c", 0.2468, 0.25, 0.1737], ["Sb", "4c", 0.27, 0.25, 0.9338], ["S", "4c", 0.1219, 0.25, 0.3219], ["S", "4c", 0.3772, 0.25, 0.5998]], "relaxed_in": "r²SCAN", "starting_structure": "a measured one from the Crystallography Open Database"}, "values": {"lowest_optical_vibration_at_Γ_in_cm⁻¹": 35, "highest_vibration_at_Γ_without_the_longitudinal_shift_in_cm⁻¹": 340}, "notes_on_the_results": {"notes": ["Optical vibrations at Γ in cm⁻¹, each with the element that has the largest share of its kinetic energy: 35 (74% Sb), 35 (79% Sb), 44 (83% Sb), 46 (62% Sb), 48 (47% Cu), 53 (65% Sb), 64 (48% Cu), 65 (73% Cu), 66 (75% Cu), 72 (56% Sb), 72 (71% Cu), 76 (43% Sb), 88 (56% Cu), 101 (59% Sb), 107 (66% Sb), 126 (65% Cu), 131 (69% Cu), 132 (69% Cu), 139 (78% Cu), 140 (41% Cu), 145 (64% Cu), 167 (79% S), 168 (54% S), 171 (89% S), 180 (79% S), 203 (74% S), 207 (88% S), 208 (88% S), 229 (89% S), 237 (79% S), 247 (78% S), 247 (88% S), 251 (80% S), 252 (82% S), 254 (82% S), 278 (87% S), 281 (86% S), 305 (87% S), 308 (88% S), 319 (87% S), 323 (89% S), 331 (86% S), 332 (91% S), 335 (91% S), 340 (88% S). In a polar crystal these are the transverse frequencies.", "Each element's frequency in cm⁻¹, if one of its atoms moved in every primitive cell, all in step, with the other atoms held, as a root mean square over sites and directions: Cu 130, Sb 127 and S 246. That leaves out the forces between an atom and its own copies, the nearest 3.8 Å away, so an atom that moved alone could be far faster. The root mean square of all the frequencies at Γ, with the three acoustic ones as zero, is 196 cm⁻¹."]}, "run_times": {"this_calculation": ["Our DFT code, r²SCAN DFPT Γ-point phonons with their ground state, 2 runs (16 atoms): 5.4 min (80 k-points) and 21 min (264 k-points) on 16 vCPUs (AMD EPYC)."]}}